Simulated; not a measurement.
{"formula": "PbBiMnO6", "space_group": "P-31c", "property": "Bader charges", "method": {"name": "r²SCAN, with Bader's analysis of the density", "program": "our DFT code", "known_error": "In our tests on over 100 crystals, our DFT code's and VASP's mean charges of an element differed by 0.01 e in the median, and by about 0.3 e at most, in perchlorates, where our DFT code's match a calculation with all the electrons."}, "notes": ["A Bader charge is not an oxidation state: in a salt it's usually smaller, and in an alloy it also counts how the atoms share the space.", "Our own script averages the atoms' charges, and gives any maximum of the density on a bond between two like atoms of a non-metal or metalloid to those atoms.", "Electrons between the atoms, as in an electride, count as an atom's unless the density has a maximum there.", "The values leave out spin–orbit coupling.", "The remaining notes are on the crystal's structure and ground state.", "Without a U, r²SCAN can turn an insulating oxide or halide with moments into a metal.", "r²SCAN can give a metal moments that are too large, or that the real one lacks, and can choose the wrong order."], "structure": {"cell": {"a": 5.293, "c": 9.676}, "sites": [["Pb", "2b", 0, 0, 0], ["Bi", "2c", "1/3", "2/3", 0.25], ["Mn", "2d", "2/3", "1/3", 0.25], ["O", "12i", 0.0302, 0.3819, 0.6381]], "relaxed_in": "r²SCAN", "starting_structure": "a calculated one from the Alexandria database"}, "values": {"mean_charges_e": {"Pb": 1.82, "Bi": 2.57, "Mn": 1.98, "O": -1.06}, "mean_basin_volumes_Å3": {"Pb": 17.7, "Bi": 13.0, "Mn": 6.7, "O": 13.3}}, "ground_state": {"method": "r²SCAN", "program": "our DFT code", "energy_above_hull_meV_per_atom": 110, "magnetic_order": "antiferromagnetic"}, "run_times": {"this_property": ["Our DFT code, r²SCAN single point with Bader charges (36 atoms, 250 k-points, spin-polarised): 2.7 min on 16 vCPUs (Intel Xeon)."]}}